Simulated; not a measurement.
{"formula": "Pd2NiAl", "space_group": "Fmmm", "property": "magnetic ground state among collinear orders", "method": {"name": "r²SCAN", "program": "dft", "known_error": "On metals of V to Ni other than oxides and halides in our tests, it told rightly whether a magnet has a net moment or is an antiferromagnet in 82 of 96, made strong magnets' net moments 14% too large on average, and gave moments to 13 of 22 that have no magnetic order. Its competing phases and elements may have used any of our builds. Put on one zero, their energies agreed within 0.13 meV per atom in nine of ten, but about one magnetic run in fifty ended in another state."}, "notes": ["The moments are spins alone, and a site's is that within a sphere whose radius is about 0.4 of its atom's shortest bond.", "A label such as Pd1 counts that element's sites, in the structure's order.", "Plain r²SCAN's moments in the antiferromagnetic metals that we tested were about right where the measured ones are large, but 1 to 2 μB too high where those are about 2 μB or less. Plain r²SCAN also gives moments, small or large, to many metals that have no magnetic order."], "caution": "Some of these results are doubtful; see the notes after them.", "structure": {"cell": {"a": 6.858, "b": 7.847, "c": 7.929}, "sites": [["Pd", "8f", 0.25, 0.25, 0.25], ["Pd", "8g", 0.2099, 0, 0], ["Ni", "8h", 0, 0.2775, 0], ["Al", "8i", 0, 0, 0.2726]], "relaxed_in": "r²SCAN", "starting_structure": "a calculated one from the Alexandria database"}, "values": {"magnetic_order": "antiferromagnetic", "kind_of_order_is_decided_in_this_method": false, "net_moment_μB_per_formula_unit": 0.0, "site_moments_μB": {"Pd1": [0.05, -0.05], "Ni": [0.53, -0.53]}, "list_of_orders": [{"order": "the ground state's order (spins opposed in none of the Ni–Ni pairs at 3.45 Å, all at 3.52 Å and none at 3.98 Å)", "energy_meV_per_magnetic_atom": -1.6}, {"order": "spins opposed in none of the Ni–Ni pairs at 3.45 Å, all at 3.52 Å and half at 3.98 Å", "energy_meV_per_magnetic_atom": -1.3}, {"order": "spins opposed in none of the Ni–Ni pairs at 3.45 Å, all at 3.52 Å and all at 3.98 Å", "energy_meV_per_magnetic_atom": -0.9}, {"order": "parallel spins", "energy_meV_per_magnetic_atom": 0}]}, "ground_state": {"method": "r²SCAN", "program": "dft", "energy_above_hull_meV_per_atom": 81}, "notes_on_the_results": {"notes": ["By their coarse meshes of k-points, the list's energies can be several meV off.", "The magnetic order is undecided, since the lowest states are too close to rank with confidence. One of them has a net moment of 0.6 μB per formula unit, and the values are for another. Spins are parallel out to 3.46 Å, and opposed in all of the Ni–Ni pairs at 3.49 Å and in none at 3.99 Å. The spins form alternating (010) layers, 3.9 Å apart.", "This is the lowest state found from 14 collinear starts. The list's distances and energies, per Ni, are from rougher runs with fewer k-points, on the structure relaxed from parallel spins. With the two compared states relaxed and with the full k-points, this state lies 2.8 meV per Ni below parallel spins. The list leaves out further states, from +7.7 up."]}}